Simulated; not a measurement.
{"formula": "UCoP2", "space_group": "P4/nmm", "property": "magnetic ground state among collinear orders", "method": {"name": "r²SCAN", "program": "dft", "known_error": "On compounds of Ce, Yb and the actinides in our tests, it told rightly whether a magnet has a net moment or is an antiferromagnet in 29 of 41, and gave moments to 30 of 43 that have no magnetic order."}, "notes": ["The moments are spins alone, and a site's is that within a sphere whose radius is about 0.4 of its atom's shortest bond.", "A label such as P1 counts that element's sites, in the structure's order.", "The values with spin–orbit coupling rest on a further run, with no atom moved and the spins started along c. All the others leave it out.", "The polarisation is averaged over about 0.1 eV.", "Moments that are too large can reverse the polarisation's sign, as they do in iron.", "r²SCAN puts the magnetic metals Cr, Fe and Co too low in energy beside many of their compounds, so one that has been made can seem unstable, most of all where that element is among its competing phases.", "A partly filled 5f shell has several states in r²SCAN, and a calculation can end in one that is up to 0.1 eV per atom above the lowest, with another gap and another ranking of the magnetic orders. In our tests, r²SCAN's volumes for metals with moments on uranium ran from 4% too small to 7% too large.", "The moments on uranium are the spins alone, without the orbital moment, which opposes the spin and is usually as large or larger. The real moments on uranium, and their order, may be quite different, and in many such metals they vanish.", "In our tests r²SCAN made most magnetic metals' net moments too large, a few by over half. A weak moment can be several times too large, and even a large one may not be real.", "DFT can miss strong correlation in the 5f bands of uranium, so the real states at the Fermi level may be quite different."], "caution": "Some of these results are doubtful; see the notes after them.", "values": {"magnetic_order": "ferromagnetic", "kind_of_order_is_decided_in_this_method": true, "net_moment_μB_per_formula_unit": 2.62, "magnetisation_T": 0.47, "site_moments_μB": {"U": 2.04, "Co": 0.29, "P1": -0.03}, "spin_polarisation_at_fermi_level_percent": 70, "with_spin_orbit": {"sizes_of_spin_moments_μB": {"U": 1.87, "Co": 0.35}, "net_spin_moment_μB_per_formula_unit": 2.51}, "without_it_on_the_same_k_points": {"sizes_of_spin_moments_μB": {"U": 2.05, "Co": 0.29}, "net_spin_moment_μB_per_formula_unit": 2.63}, "list_of_orders": [{"order": "parallel spins", "energy_meV_per_magnetic_atom": 0}, {"order": "spins opposed in none of the U–U pairs at 3.64 Å, none at 5.21 Å and all at 5.78 Å", "energy_meV_per_magnetic_atom": 9.3}, {"order": "spins opposed in none of the U–U pairs at 3.64 Å, all at 5.21 Å and none at 5.78 Å", "energy_meV_per_magnetic_atom": 12.5}, {"order": "spins opposed in none of the U–U pairs at 3.64 Å, all at 5.21 Å and all at 5.78 Å", "energy_meV_per_magnetic_atom": 27}, {"order": "spins opposed in all of the U–U pairs at 3.64 Å, half at 5.21 Å and half at 5.78 Å", "energy_meV_per_magnetic_atom": 132}]}, "structure": {"origin_choice": 2, "cell": {"a": 3.642, "c": 9.704}, "sites": [["U", "2c", 0.25, 0.25, 0.2667], ["Co", "2a", 0.75, 0.25, 0], ["P", "2b", 0.75, 0.25, 0.5], ["P", "2c", 0.25, 0.25, 0.8696]], "relaxed_in": "r²SCAN", "starting_structure": "a calculated one from the Materials Project"}, "ground_state": {"method": "r²SCAN", "program": "dft", "energy_above_hull_meV_per_atom": 75}, "notes_on_the_results": {"notes": ["By their coarse meshes of k-points, the list's energies can be several meV off.", "Another structure of this formula, one built by analogy with a form of UNiP₂, in space group Pmm2, lies 20 meV per atom below the crystal.", "This is the lowest state found from seven collinear starts. The list's distances and energies, per U, are from rougher runs with fewer k-points, on the structure relaxed from parallel spins. With the two compared states relaxed and with the full k-points, the best other state lies 5.9 meV per U higher. The list leaves out further states, from +98 up."]}}